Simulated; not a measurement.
{"formula": "AgAlO2", "space_group": "P6_3/mmc", "property": "elastic stiffness", "method": {"name": "r²SCAN, from the stresses under strains of about 1% with the atoms relaxed, at 0 K", "program": "dft", "known_error": "In our tests of r²SCAN on semiconductors and insulators without moments, the bulk modulus was typically 6% from the measured one (167 crystals), and the shear modulus 4%, mostly too high (57)."}, "notes": ["The constants are the independent ones, in Voigt's notation, with x along a and y in the plane of a and b.", "The first three moduli are a polycrystal's, as Hill's means of Reuss's and Voigt's bounds, and they give the sound speeds and the Debye temperature. The hydrostatic bulk modulus is a single crystal's, in the limit of zero pressure. The minimum conductivity is Cahill's estimate of what vibrations alone would carry in the same solid fully disordered, at high temperature, and isn't the crystal's.", "An elastically stable crystal can still have unstable vibrations.", "The remaining notes are on the crystal's structure and ground state.", "r²SCAN puts Cu's and Ag's filled d levels too high, so such a compound's gap is typically 0.8 to 1.5 eV too narrow, and can close."], "caution": "Some of these results are doubtful; see the notes after them.", "values": {"bulk_modulus_GPa": 174, "shear_modulus_GPa": 63.5, "young_modulus_GPa": 170, "poisson_ratio": 0.34, "elastically_stable": true, "elastic_constants_GPa": {"C11": 317, "C12": 91.1, "C13": 67.2, "C33": 509, "C44": 17.4}, "density_g_per_cm3": 6.29, "hydrostatic_bulk_modulus_GPa": 172, "bulk_modulus_bounds_GPa": [172, 177], "shear_modulus_bounds_GPa": [36.2, 90.8], "universal_anisotropy_index": 7.6, "bulk_over_shear_modulus": 2.75, "young_moduli_along_x_y_z_GPa": [287, 287, 487], "linear_compressibilities_along_x_y_z_per_TPa": [2.22, 2.22, 1.38], "longitudinal_sound_speed_km_per_s": 6.42, "transverse_sound_speed_km_per_s": 3.18, "mean_sound_speed_km_per_s": 3.57, "debye_temperature_K": 477, "minimum_lattice_thermal_conductivity_W_per_m_K": 1.4}, "structure": {"cell": {"a": 2.88, "c": 12.26}, "sites": [["Ag", "2c", "1/3", "2/3", 0.25], ["Al", "2a", 0, 0, 0], ["O", "4f", "1/3", "2/3", 0.0779]], "relaxed_in": "r²SCAN", "starting_structure": "a measured one from the Crystallography Open Database"}, "ground_state": {"method": "r²SCAN", "program": "dft", "energy_above_hull_meV_per_atom": 0, "magnetic_order": "none"}, "notes_on_the_results": {"notes": ["The crystal is so anisotropic that its polycrystal's shear modulus, and what follows from that, is only a rough guide."]}, "run_times": {"this_property": ["r²SCAN relaxation in a fixed cell for the elastic constants, 2 runs (8 atoms, 300 k-points): 10 s (1 step) and 17 s (3 steps) on 4 vCPUs (AMD EPYC).", "r²SCAN relaxation in a fixed cell for the elastic constants, 2 runs (8 atoms, 300 k-points): 16 s (5 steps) and 17 s (4 steps) on 16 vCPUs.", "Together these used 11 vCPU-minutes."]}}